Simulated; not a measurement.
{"formula": "NdCuS2", "space_group": "P2_1/c", "property": "refractive index and optical absorption", "method": {"name": "r²SCAN by independent particles, moved to HSE06's gap, without excitons, local fields, phonons or spin–orbit coupling", "program": "our DFT code"}, "notes": ["The 4f electrons of Nd are held in the core, so every transition from or to them is missing, and the real crystal can absorb light below these onsets.", "The onsets share the error of HSE06's gap. In our tests on 80 compounds of Cu or Ag, HSE06 missed the measured gap by 0.35 eV on average, and was usually too narrow.", "The remaining notes are on the crystal's structure and ground state.", "Nd is calculated as trivalent, with its 4f electrons held in the core, so their moment and levels are left out. Its PAW file is pslibrary's, regenerated with an added f projector that was set by agreement with VASP.", "r²SCAN puts Cu's and Ag's filled d levels too high, so such a compound's gap is typically 0.6 to 1.1 eV too narrow, and can close."], "caution": "Some of these results are doubtful; see the notes after them.", "structure": {"cell": {"a": 6.522, "b": 7.19, "c": 6.863, "beta": 97.74}, "sites": [["Nd", "4e", 0.191, 0.0514, 0.3013], ["Cu", "4e", 0.4232, 0.6594, 0.4465], ["S", "4e", 0.0861, 0.7256, 0.4983], ["S", "4e", 0.4128, 0.1154, 0.7239]], "relaxed_in": "r²SCAN", "starting_structure": "a measured one from the Crystallography Open Database"}, "values": {"refractive_index_at_long_wavelengths": 2.8, "electronic_permittivity": 7.82, "refractive_index_at_589_nm": 3.17, "refractive_index_at_589_nm_by_polarisation": {"at 3° from a": 3.02, "nearly perpendicular to the ab plane": 3.24, "along b": 3.24}, "birefringence_at_long_wavelengths": 0.108, "birefringence_at_589_nm": 0.223, "abbe_number": null, "onset_of_direct_absorption_at_1_per_μm_eV": 2.13, "onset_above_band_gap_eV": 0.07, "onset_of_direct_absorption_at_10_per_μm_eV": 2.79, "direct_absorption_at_589_nm_per_μm": 0.75, "efficiency_of_an_ideal_solar_cell_0.5_μm_thick_by_direct_absorption_percent": 19.3}, "ground_state": {"method": "r²SCAN", "program": "our DFT code", "energy_above_hull_meV_per_atom": 0, "magnetic_order_without_4f_moments": "none"}, "notes_on_the_results": {"notes": ["Every transition is moved up by 0.69 eV, which makes the least direct gap 2.06 eV, as in HSE06. That is also its band gap.", "The transition across r²SCAN's least direct gap, at Γ, is allowed: its Kane energy 2|p|²/m is 1.11 eV, as a mean over polarisations.", "Some polarisation reaches 1 per μm at 2.07 eV, and at 2.64 eV all of them do, a spread of 0.56 eV. The first polarisation lies at 32° from c and the last at 24° from a, 89° apart.", "Up to 9 eV, the mean ε₂, smoothed, has peaks of 8.1 at 3.7 eV, 8.2 at 4.4 eV and 8.7 at 7.1 eV.", "Light of 589 nm lies above the direct gap, so the index there is the real part of a complex one, which we haven't tested and which can change fast with the wavelength. The mean index rises by 0.2870 from 656 to 486 nm, for an Abbe number of 7.6, which doesn't count, since the crystal absorbs at or near those wavelengths.", "Sunlight (AM1.5G) offers 13.2 mA/cm² above the band gap of 2.06 eV, of which a film 500 nm thick on a mirror, with no reflection at its front, absorbs 11.9. With only the radiative loss of a perfect absorber with that gap, a film's efficiency would be 19.3%.", "The remaining notes are on the crystal's structure and ground state.", "Learned potentials relaxed some other structures of this formula and put them higher, and DFT didn't calculate them, so one may still be lower."], "on_the_method": {"known_error": "We have no test with 4f electrons held in the core, and in our tests on 54 other crystals with direct gaps over 1.2 eV, it missed the refractive index measured below the gap by 3% on average."}}, "run_times": {"this_property": ["Our DFT code, HSE06 single point with band energies (16 atoms, 54 k-points, bands at 4 k-points): 3.9 min on 16 vCPUs (AMD EPYC).", "Our DFT code, r²SCAN single point with independent-particle optics, 2 runs (16 atoms, 60 k-points): 34 s (1 k-point for the optics, 43 empty bands) and 9.8 min (82 empty bands) on 4 vCPUs (AMD EPYC).", "Together these used 1.7 vCPU-hours."]}}